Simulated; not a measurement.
{"formula": "Bi3NbO7", "space_group": "C222_1", "property": "Bader charges", "method": {"name": "r²SCAN, with Bader's analysis of the density", "program": "our DFT code", "known_error": "In our tests on over 100 crystals, our DFT code's and VASP's mean charges of an element differed by 0.01 e in the median, and by about 0.3 e at most, in perchlorates, where our DFT code's match a calculation with all the electrons."}, "notes": ["Sites are numbered by element in the order of the structure's list, and are given only where an element's atoms differ by 0.05 e or more.", "A Bader charge is not an oxidation state: in a salt it's usually smaller, and in an alloy it also counts how the atoms share the space.", "Our own script averages the atoms' charges, and gives any maximum of the density on a bond between two like atoms of a non-metal or metalloid to those atoms.", "The values leave out spin–orbit coupling.", "The remaining notes are on the crystal's structure and ground state.", "With spin–orbit coupling a gap in r²SCAN is usually too narrow, so it needn't be nearer the real one than the gap without."], "caution": "The crystal's structure or ground state is in some doubt; see the notes after the results.", "values": {"mean_charges_e": {"Bi": 1.98, "Nb": 2.87, "O": -1.26}, "charges_of_unlike_sites_e": {"O1": -1.28, "O2": -1.26, "O3": -1.28, "O4": -1.22, "O5": -1.27}, "mean_basin_volumes_Å3": {"Bi": 18.2, "Nb": 9.1, "O": 14.3}}, "structure": {"cell": {"a": 7.88, "b": 10.916, "c": 7.612}, "sites": [["Bi", "4a", 0.049, 0, 0], ["Bi", "8c", 0.2381, 0.2563, 0.7587], ["Nb", "4a", 0.5068, 0, 0], ["O", "4b", 0, 0.1353, 0.25], ["O", "4b", 0, 0.5542, 0.25], ["O", "4b", 0, 0.8622, 0.25], ["O", "8c", 0.1603, 0.3702, 0.0535], ["O", "8c", 0.2039, 0.385, 0.4614]], "relaxed_in": "r²SCAN", "starting_structure": "a calculated one from the Alexandria database"}, "ground_state": {"method": "r²SCAN", "program": "our DFT code", "energy_above_hull_meV_per_atom": 17, "magnetic_order": "none"}, "notes_on_the_results": {"notes": ["The remaining notes are on the crystal's structure and ground state.", "The crystal lies 17 meV per atom above another structure of this formula, one built by analogy with a form of Sm₃NbO₇, in space group P-1.", "Without spin–orbit coupling, a wide gap in r²SCAN of an oxide of Bi is typically within about 10% of the measured edge of absorption."]}, "run_times": {"this_property": ["Our DFT code, r²SCAN single point with Bader charges (22 atoms, 128 k-points): 30 s on 4 vCPUs (AMD EPYC)."]}}